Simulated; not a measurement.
{"formula": "ZrF4·3H2O", "space_group": "P-1", "property": "electric field gradients and quadrupole couplings", "method": {"name": "r²SCAN+rVV10", "program": "dft", "known_error": "In our tests on 74 crystals, 83 quadrupole couplings of various elements lay typically 10% from the measured ones, and within 25% four times in five, though small ones can be far off."}, "notes": ["The gradients are for atoms at rest. Vzz is the tensor's principal value of largest size. A coupling is the size of eQVzz/h, for the isotope's tabulated quadrupole moment Q (Stone, IAEA, INDC(NDS)-0833, 2021). A site's number counts its element's sites in the structure's order.", "Our tests had no ²H. Where water or a CH₃, NH₃ or NH₄ group turns, a measured coupling is an average, and can be far smaller.", "The remaining notes are on the crystal's structure and ground state.", "In a crystal of molecules, the gap in r²SCAN+rVV10 was typically 35 to 45% narrower than by G₀W₀ in our tests."], "caution": "Some of these results are doubtful; see the notes after them.", "values": {"sites": {"Zr": {"Vzz_1e21_V_per_m2": -10.8, "asymmetry": 0.22, "isotope": "91Zr", "quadrupole_coupling_size_MHz": 45.9, "highest_NQR_line_MHz": 13.6}, "O1": {"Vzz_1e21_V_per_m2": -10.7, "asymmetry": 0.81, "Vzz_axis": "at 84° to the line to its nearest atom, an H", "isotope": "17O", "quadrupole_coupling_size_MHz": 6.64, "highest_NQR_line_MHz": 1.81}, "O2": {"Vzz_1e21_V_per_m2": -14.2, "asymmetry": 0.58, "Vzz_axis": "at 88° to the line to its nearest atom, an H", "isotope": "17O", "quadrupole_coupling_size_MHz": 8.81, "highest_NQR_line_MHz": 2.5}, "O3": {"Vzz_1e21_V_per_m2": -14.7, "asymmetry": 0.6, "Vzz_axis": "at 87° to the line to its nearest atom, an H", "isotope": "17O", "quadrupole_coupling_size_MHz": 9.08, "highest_NQR_line_MHz": 2.57}, "H1": {"Vzz_1e21_V_per_m2": 2.94, "asymmetry": 0.11, "isotope": "2H", "quadrupole_coupling_size_MHz": 0.203, "highest_NQR_line_MHz": 0.158}, "H2": {"Vzz_1e21_V_per_m2": 3.12, "asymmetry": 0.1, "isotope": "2H", "quadrupole_coupling_size_MHz": 0.216, "highest_NQR_line_MHz": 0.167}, "H3": {"Vzz_1e21_V_per_m2": 3.28, "asymmetry": 0.14, "isotope": "2H", "quadrupole_coupling_size_MHz": 0.227, "highest_NQR_line_MHz": 0.178}, "H4": {"Vzz_1e21_V_per_m2": 3.64, "asymmetry": 0.13, "isotope": "2H", "quadrupole_coupling_size_MHz": 0.252, "highest_NQR_line_MHz": 0.197}, "H5": {"Vzz_1e21_V_per_m2": 3.45, "asymmetry": 0.14, "isotope": "2H", "quadrupole_coupling_size_MHz": 0.238, "highest_NQR_line_MHz": 0.187}, "H6": {"Vzz_1e21_V_per_m2": 3.33, "asymmetry": 0.14, "isotope": "2H", "quadrupole_coupling_size_MHz": 0.23, "highest_NQR_line_MHz": 0.181}, "F1": {"Vzz_1e21_V_per_m2": 6.1, "asymmetry": 0.5}, "F2": {"Vzz_1e21_V_per_m2": 6.9, "asymmetry": 0.34}, "F3": {"Vzz_1e21_V_per_m2": -5.76, "asymmetry": 0.77}, "F4": {"Vzz_1e21_V_per_m2": 5.68, "asymmetry": 0.92}}}, "structure": {"cell": {"a": 5.794, "b": 6.538, "c": 7.552, "alpha": 75.69, "beta": 75.8, "gamma": 65.88}, "sites": [["Zr", "2i", 0.1127, 0.1511, 0.2817], ["O", "2i", 0.2247, 0.7008, 0.8815], ["O", "2i", 0.316, 0.3475, 0.3372], ["O", "2i", 0.4735, 0.076, 0.7368], ["H", "2i", 0.2003, 0.7836, 0.9827], ["H", "2i", 0.2414, 0.5442, 0.9416], ["H", "2i", 0.2593, 0.4425, 0.4338], ["H", "2i", 0.3491, 0.0674, 0.6752], ["H", "2i", 0.3848, 0.1631, 0.8382], ["H", "2i", 0.4889, 0.3351, 0.2725], ["F", "2i", 0.16, 0.5863, 0.605], ["F", "2i", 0.1618, 0.8996, 0.1504], ["F", "2i", 0.1695, 1.0039, 0.5607], ["F", "2i", 0.2488, 0.2922, 0.0234]], "relaxed_in": "r²SCAN+rVV10", "starting_structure": "a measured one from the Crystallography Open Database"}, "ground_state": {"method": "r²SCAN+rVV10", "program": "dft", "energy_above_hull_meV_per_atom": 0, "magnetic_order": "none"}, "notes_on_the_results": {"notes": ["By Löwdin's projections, O1's p orbital along the axis of Vzz holds 1.86 electrons, and the two across it 1.58 each on average; O2's p orbital along the axis of Vzz holds 1.93 electrons, and the two across it 1.57 each on average; O3's p orbital along the axis of Vzz holds 1.93 electrons, and the two across it 1.56 each on average. These counts move charge from anions to cations, so they compare only between sites with like neighbours, and to about 0.03 electron. In our tests such counts followed large changes of a gradient, but not always those of about 10%.", "Where the asymmetry is near 1, Vzz's sign and axis say little."]}, "run_times": {"this_property": ["r²SCAN+rVV10 single point with electric field gradients (28 atoms, 168 k-points): 14 s on 16 vCPUs (AMD EPYC).", "r²SCAN+rVV10 single point (28 atoms, 168 k-points): 21 s on 16 vCPUs (AMD EPYC).", "Together these used 9.3 vCPU-minutes."]}}